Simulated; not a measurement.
{"formula": "YPSe2S2", "space_group": "P-1", "property": "one free layer's structure and bands, and the energy to peel it off the crystal", "method": {"name": "r²SCAN+rVV10, with HSE06 for the gap that is marked so", "program": "dft", "known_error": "In our tests its exfoliation energies lay within the wide scatter of measurements for three crystals and 35% under the one measurement for a fourth, the gaps of 11 monolayers were on average a fifth narrower than tunnelling spectra give on a substrate (which itself narrows them), and the ionisation energies of three dichalcogenides were within 0.15 eV of the usual values on a substrate, so that with the narrow gaps their affinities came out 0.4 to 0.6 eV too large, while wide-gap BN's ionisation energy was 1.5 eV too small. Those tests were all without HSE06."}, "notes": ["Here k is in the reciprocal vectors of the layer's cell.", "The layer's values leave out spin–orbit coupling.", "The shortest contact between the crystal's layers is Se–Se.", "The layer was relaxed with about 14 Å of vacuum between its images, keeping its symmetry, and wasn't tested for distortions or unstable vibrations. Its cell is converged to about 0.3% by its stress, with any steps made between relaxations in fixed cells.", "The space group and the ground state are the bulk crystal's, as are the sizes of the errors in the later notes, though their warnings about the method hold for the layer too.", "The remaining notes are on the crystal's structure and ground state.", "The gap in r²SCAN+rVV10 is typically 20 to 30% too narrow, by our tests."], "caution": "Some of these results are doubtful; see the notes after them.", "structure": {"free_layer": {"layer_group_in_its_standard_setting": "p-1", "cell": {"a": 6.515, "b": 6.649, "gamma": 97.78}, "columns": ["element", "x", "y", "height_Å"], "atoms": [["Y", 0.2112, 0.7933, -0.437], ["Y", 0.7888, 0.2067, 0.437], ["P", 0.7064, 0.7574, -1.47], ["P", 0.2936, 0.2426, 1.47], ["Se", 0.443, 0.7418, -2.787], ["Se", 0.8887, 0.5021, -1.754], ["Se", 0.1113, 0.4979, 1.754], ["Se", 0.557, 0.2582, 2.787], ["S", 0.9279, 0.0044, -1.802], ["S", 0.3864, 0.2233, -0.501], ["S", 0.6137, 0.7767, 0.501], ["S", 0.0721, 0.9956, 1.802]], "relaxed_in": "r²SCAN+rVV10"}, "bulk_crystal": {"cell": {"a": 6.529, "b": 6.708, "c": 7.061, "alpha": 87.33, "beta": 88.65, "gamma": 82.36}, "sites": [["Y", "2i", 0.2104, 0.2001, 0.0619], ["P", "2i", 0.3, 0.7634, 0.7973], ["Se", "2i", 0.1113, 0.5172, 0.7576], ["Se", "2i", 0.4324, 0.26, 0.3892], ["S", "2i", 0.0848, 0.0139, 0.7453], ["S", "2i", 0.3862, 0.7753, 0.0767]], "relaxed_in": "r²SCAN+rVV10", "starting_structure": "a calculated one from the Open Quantum Materials Database"}}, "values": {"exfoliation_energy_meV_per_Å2": 14.4, "exfoliation_energy_meV_per_atom": 52, "layer_band_gap_eV": 2.09, "layer_gap_is_direct": false, "layer_least_direct_gap_eV": 2.24, "layer_valence_top_at": "k = (0.5, 0)", "layer_conduction_bottom_at": "Γ", "layer_band_gap_hse06_eV": 2.71, "layer_ionisation_energy_eV": 6.43, "layer_electron_affinity_eV": 4.34, "layer_magnetic_order": "none", "layer_thickness_between_outermost_nuclei_Å": 5.57, "layer_strain_when_freed_percent": {"least": -0.9, "greatest": -0.2}, "layer_spacing_in_the_crystal_Å": 7.05, "shortest_contact_between_layers_Å": 3.65}, "ground_state": {"method": "r²SCAN+rVV10", "program": "dft", "energy_above_hull_meV_per_atom": 13, "magnetic_order": "none"}, "notes_on_the_results": {"notes": ["Where the edges lie is less sure than the gap, since other valleys may come close.", "In HSE06, by the DFT code, at the same positions and without spin–orbit coupling, the layer's gap is 2.71 eV, indirect by 0.15 eV. The crystal's gap in HSE06 is 2.28 eV.", "The remaining notes are on the crystal's structure and ground state.", "Another structure of this formula, one from OQMD in space group P-1 too but with its atoms arranged differently, lies 8 meV per atom below the crystal."]}, "run_times": {"this_property": ["r²SCAN+rVV10 single point, 9 runs (12 atoms, 4×4×4 k-mesh): 6 to 9 s each on 16 vCPUs (AMD EPYC), summing to 64 s.", "r²SCAN+rVV10 single point, 2 runs (12 atoms, 16 k-points, cell with vacuum): 15 to 20 s each on 4 vCPUs.", "r²SCAN+rVV10 relaxation in a fixed cell, 5 runs (12 atoms, 16 k-points, cell with vacuum): from 10 s (5 steps) to 15 s (6 steps) on 16 vCPUs (AMD EPYC), summing to 58 s.", "r²SCAN+rVV10 single point with band energies, 2 runs (12 atoms, 16 k-points, cell with vacuum): 15 s (bands at 45 k-points) and 19 s (bands at 66 k-points) on 16 vCPUs (AMD EPYC).", "HSE06 single point with band energies (12 atoms, 12 k-points, bands at 2 k-points, cell with vacuum): 21 s on 32 vCPUs (AMD EPYC).", "HSE06 single point with band energies (12 atoms, 36 k-points, bands at 5 k-points): 20 s on 16 vCPUs (AMD EPYC).", "Together these used 60 vCPU-minutes."]}}